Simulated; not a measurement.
{"formula": "KGa3", "space_group": "I-4m2", "property": "electronic permittivity and Born charges", "method": {"name": "HSE06 perturbation theory, with the ions held, on the structure from r²SCAN", "program": "dft", "known_error": "In our tests of HSE06 on 19 crystals without moments, the electronic permittivity was typically 2% from the measured one, and at worst 35% too low."}, "notes": ["The structure's stability wasn't tested in HSE06."], "caution": "Some of these results are doubtful; see the notes after them.", "structure": {"cell": {"a": 6.232, "c": 14.716}, "sites": [["K", "2a", 0, 0, 0], ["K", "4f", 0, 0.5, 0.1264], ["Ga", "2b", 0, 0, 0.5], ["Ga", "8i", 0.2058, 0, 0.2219], ["Ga", "8i", 0.3061, 0, 0.3923]], "relaxed_in": "r²SCAN", "starting_structure": "a measured one from the Crystallography Open Database"}, "values": {"electronic_permittivity": null, "refractive_index": null, "principal_refractive_indices": null, "birefringence": null, "reflectance_below_the_gap": null, "electronic_polarisability_Å3_per_formula_unit": null, "electronic_permittivity_tensor": null, "born_charges_e": null}, "ground_state": {"method": "r²SCAN", "program": "dft", "energy_above_hull_meV_per_atom": 0, "magnetic_order": "none"}, "notes_on_the_results": {"notes": ["The numbers that follow are only as calculated, and are too unsure to count as results. The response to a field didn't converge with the k-points of our usual mesh, and no finer one was run.", "Electronic permittivity ε∞, with the ions held: 19.45 in the plane of a and b and 16.59 along c, with a mean of 18.49. Well below the gap and above the vibrations, the mean gives a refractive index of 4.300, and the birefringence is 0.337, with the lower index for a field along c.", "Born charges in e, as means over directions: K1 +1.13, K2 +1.39 (principal values +1.18, +1.35 and +1.63), Ga1 +0.14, Ga2 −0.04 (principal values −0.78, −0.40 and +1.05), Ga3 −0.97 (principal values −1.91, −1.67 and +0.67).", "Where the gap without exact exchange is narrow or closed, as it is here, HSE06's electronic permittivity can be far off.", "The remaining notes are on the crystal's structure and ground state.", "In r²SCAN, a gap as narrow as this crystal's is often half the real one, or less."]}, "run_times": {"this_property": ["HSE06 single point (12 atoms, 32 k-points): 21 s on 16 vCPUs (AMD EPYC).", "HSE06 DFPT permittivity and Born charges with their ground state (12 atoms, 32 k-points): 8.5 min on 32 vCPUs (AMD EPYC).", "Together these used 4.6 vCPU-hours."]}}